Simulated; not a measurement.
{"formula": "Ta5MnRu4", "space_group": "P4/mmm", "property": "a calculation that gave no result", "of": {"calculation": "a vacancy", "settings": {"element": "Ta"}}, "method": {"name": "a vacancy, for the crystal as relaxed in r²SCAN", "program": "dft"}, "caution": "The crystal's structure or ground state is in some doubt; see the notes after the results.", "structure": {"cell": {"a": 3.049, "c": 16.602}, "sites": [["Ta", "1a", 0, 0, 0], ["Ta", "2g", 0, 0, 0.205], ["Ta", "2g", 0, 0, 0.408], ["Mn", "1d", 0.5, 0.5, 0.5], ["Ru", "2h", 0.5, 0.5, 0.0968], ["Ru", "2h", 0.5, 0.5, 0.3125]], "relaxed_in": "r²SCAN", "starting_structure": "a calculated one from the Alexandria database"}, "ground_state": {"method": "r²SCAN", "program": "dft", "energy_above_hull_meV_per_atom": 69, "magnetic_order": "antiferromagnetic", "kind_of_order_is_decided_in_this_method": false}, "notes_on_the_results": {"notes": ["The calculation didn't finish.", "The remaining notes are on the crystal's structure and ground state.", "The magnetic order is undecided, since the lowest states are too close to rank with confidence. DFT often gives a metal weak moments that the real one lacks, so this one's may not be real."]}, "run_times": {"this_calculation": ["Choice of a supercell: 2 s on 16 vCPUs (AMD EPYC).", "The learned potential PET-OMat, relaxations of a supercell with a vacancy (159 atoms, 3 defect positions): 2.6 min on 16 vCPUs (AMD EPYC).", "r²SCAN relaxation in a fixed cell, unfinished, 3 runs (159 atoms, 16 k-points, spin-polarised): 5.0 h each on 32 vCPUs (Intel Xeon), summing to 15 h.", "r²SCAN single point, 3 runs (20 atoms, spin-polarised): from 2.2 min (128 k-points) to 8.2 min (512 k-points) on 16 vCPUs, summing to 17 min.", "Together these used 485 vCPU-hours."]}}